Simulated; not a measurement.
{"formula": "RuMo2Se4", "space_group": "P-1", "property": "band gap under pressure", "method": {"name": "r²SCAN, from cells of slightly less and more volume with the shape and atoms relaxed, at 0 K", "program": "dft", "known_error": "In our tests of r²SCAN on nine mostly stiff crystals without moments, the gap's dE/d ln V was on average 1.0 eV from the measured one and its dE/dP 7 meV per GPa, though a soft crystal's error per GPa can be many times that."}, "values": {"gap_slope_with_pressure_meV_per_GPa": -34.9, "gap_slope_with_log_volume_eV": 1.65, "least_direct_gap_slope_with_log_volume_eV": 1.65, "hydrostatic_bulk_modulus_GPa": 47.3}, "structure": {"cell": {"a": 6.705, "b": 6.709, "c": 6.814, "alpha": 92.14, "beta": 94.38, "gamma": 94.02}, "sites": [["Ru", "2i", 0.0504, 0.4108, 0.238], ["Mo", "2i", 0.0845, 0.7625, 0.448], ["Mo", "2i", 0.2633, 0.4589, 0.5906], ["Se", "2i", 0.1222, 0.285, 0.8825], ["Se", "2i", 0.2304, 0.1311, 0.3809], ["Se", "2i", 0.2769, 0.7873, 0.7835], ["Se", "2i", 0.3705, 0.6265, 0.2716]], "relaxed_in": "r²SCAN", "starting_structure": "a calculated one from the Materials Project"}, "ground_state": {"method": "r²SCAN", "program": "dft", "energy_above_hull_meV_per_atom": 0, "band_gap_eV": 0.59, "magnetic_order": "none"}, "notes_on_the_results": {"notes": ["With 2% less and more volume (steps of 0.02 in ln V), and the shape and atoms relaxed, the pressure changes by +1.01 and −0.89 GPa, which is a bulk modulus of 47.3 GPa. Each 1% of volume changes a by 0.32%, b by 0.32% and c by 0.35%, and the angles too.", "The r²SCAN gap changes by −33 meV when squeezed and by +33 meV when stretched, so dE/d ln V is 1.65 eV and dE/dP is −34.9 meV per GPa.", "The gap stays direct, so the least direct gap has nearly the same slope.", "The remaining notes are on the crystal's structure and ground state.", "At its size, the gap in r²SCAN is typically 20 to 40% too narrow, by our tests, and can be under half the real one."]}, "run_times": {"this_property": ["r²SCAN relaxation in a fixed cell, 11 runs (14 atoms, 128 k-points): from 24 s (3 steps) to 55 s (5 steps) on 16 vCPUs, summing to 7.7 min.", "r²SCAN single point with band energies, 3 runs (14 atoms, 90 k-points): from 14 s (bands at 67 k-points) to 17 s (bands at 68 k-points) on 16 vCPUs (AMD EPYC), summing to 46 s.", "Together these used 2.2 vCPU-hours."]}}